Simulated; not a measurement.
{"formula": "MgCrSi4O10", "space_group": "P4/ncc", "property": "altermagnetism and spin splitting", "method": {"name": "r²SCAN+U (U = 1 eV on Cr)", "program": "dft", "known_error": "Its classing of a given order agreed with a second analysis for all 137 antiferromagnets in our tests, so it is as sure as the calculated order and structure."}, "notes": ["These values belong to the calculated collinear order, which may well not be the real one, and another order would have others.", "In the calculated order, spins are opposed in all of the Cr–Cr pairs at 5.51 Å and in none at 7.24 Å. The real crystal's pattern can be another.", "The remaining notes are on the crystal's structure and ground state.", "In our tests on oxides, the gap in r²SCAN with a U missed measured ones by 0.5 eV on average, and was about as often too wide as too narrow.", "r²SCAN+U can choose the wrong magnetic order, or give one to a crystal that really has none."], "caution": "Some of these results are doubtful; see the notes after them.", "values": {"is_altermagnet": false, "largest_spin_moment_within_a_sphere_μB": 3.08, "best_other_order_less_best_altermagnet_meV_per_magnetic_atom": -0.3}, "structure": {"origin_choice": 2, "cell": {"a": 7.235, "c": 14.729}, "sites": [["Mg", "4b", 0.75, 0.25, 0], ["Cr", "4c", 0.25, 0.25, 0.0693], ["Si", "16g", 0.0103, 0.5888, 0.1443], ["O", "8f", 0.5579, 0.4421, 0.25], ["O", "16g", 0.0002, 0.1909, 0.8757], ["O", "16g", 0.0178, 0.6648, 0.4253]], "relaxed_in": "r²SCAN+U (U = 1 eV on Cr)", "starting_structure": "a calculated one from the Materials Project"}, "ground_state": {"method": "r²SCAN+U", "program": "dft", "energy_above_hull_meV_per_atom": 55, "magnetic_order": "antiferromagnetic", "kind_of_order_is_decided_in_this_method": false}, "notes_on_the_results": {"notes": ["It isn't an altermagnet, since an inversion takes one spin's atoms to the other's, which makes the two spins' bands the same at every k-point. Of the orders that were searched, the best altermagnet lies within 0.5 meV per Cr of it, which is too close to rank. That compares the best order of each sort on the structure and k-points of the search's rougher runs, and so leaves out what each gains by relaxing.", "The remaining notes are on the crystal's structure and ground state.", "The lowest calculated mixture of competing phases rests on the fitted energy of Cr, with which that metal's compounds are usually off by 0.1 eV for each of its atoms, and seldom by over 0.3. Alloys and other metal-rich compounds of Cr are left out in r²SCAN+U, and one of them might lower the mixture.", "The magnetic order is undecided, since the lowest states are too close to rank with confidence.", "The gap depends on the order: in r²SCAN+U and on the same k-points, another state, with a net moment of 2.0 μB per formula unit, has a gap that is 0.12 eV narrower."]}}